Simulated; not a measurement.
{"material": "amorphous SiO₂/largely crystalline HfO₂ with an oxide layer of 50% In and 50% U", "family": "dipole layers between amorphous silica and largely crystalline hafnia", "design": {"dopant": "U", "codopant": "In", "share": 50}, "added_cations_1e14_per_cm2": {"In": 3.63, "U": 3.63}, "method": "Learned potentials made this structure. NEP89 quenched the two films, and PET-MAD relaxed them, and then, with every mass set to 25 u, melted the middle of the stack at 5000 K, held it at 3200 K for 4.5 ps, cooled it to 1400 K in 9 ps and then to 100 K, and relaxed it. r²SCAN at 500 eV (PAW, Γ point, dipole correction) then relaxed it for up to 12 steps, towards 0.12 eV/Å. Atoms tagged 0 stayed where the potentials put them, and those tagged 2 moved as one body. The undoped stacks' and crystalline oxides' values were calculated beforehand in the DFT code, with the same PAW files. A threshold shift is the vacuum step of a blank, which is the same stack with a layer of HfO₂, less this stack's.", "check_against_measurements": "This method missed its check: for six elements, differences between mean shifts were 0.32 V off, where 0.25 was allowed and predicting no change gives 0.44. That supports a large change's direction, and not its size. The other quantities are unchecked. No measured shift was compared for In. No measured shift was compared for U.", "limits": "There is no silicon channel, gate metal or fixed charge, and the layer was put at the interface by hand. The potentials have no explicit long-range electrostatics. PET-MAD's energies favour large dipoles more than r²SCAN's do, so it probably exaggerates differences between layers. The slab's free faces can set its gap. The melt's height is fixed by an assumed volume for each oxide, which the added thickness mostly repeats.", "note": "This is one small glass. Its step scatters from glass to glass by 0.6 to 1.2 V, depending on the layer, so only the mean of many is a prediction. A state's shares are as the DFT code divides it among the atoms, and another division would give other shares.", "zero_of_the_shifts": "The blank only adds HfO₂ to HfO₂, which should shift nothing, yet its vacuum step lies 0.26 ± 0.05 V from that of the stack with no layer, for an unknown cause. So the zero of these shifts is unsure by about that much, and those from the blank were mostly more negative than the measured ones. This layer's mean shift is negative from the blank and positive from the stack with no layer, so the calculation doesn't show which way it moves a threshold.", "threshold_shift_of_all_cells_V": {"mean": -0.14, "standard_error": 0.062, "cells": 125, "mean_from_the_stack_with_no_layer": 0.115}, "left_out_of_the_mean_because": "the gap was under 0.2 eV", "r2SCAN": {"vacuum_step_hafnia_less_silica_eV": -1.963, "slab_gap_eV": 0.041, "highest_filled_state_shares": {"O": 0.94, "Si": 0.06, "Hf": 0.0, "In": 0.0, "U": 0.0}, "lowest_empty_state_shares": {"O": 0.11, "Si": 0.0, "Hf": 0.0, "In": 0.0, "U": 0.89}, "threshold_shift_V": 0.574, "largest_force_left_eV_per_angstrom": 0.109, "dopants": {"In": {"effective_coordination_number": 4.72, "oxygen_bond_angstrom": 2.104, "share_of_its_oxygens_on_Si": 0.58, "share_of_its_oxygens_on_Hf": 0.37}, "U": {"effective_coordination_number": 4.22, "oxygen_bond_angstrom": 2.014, "share_of_its_oxygens_on_Si": 0.33, "share_of_its_oxygens_on_Hf": 0.44}}, "Si_O_Si_bridges": 38, "oxygens_on_one_Si": 20, "O_O_bonds": 0}, "structure_from_the_learned_potentials": {"cell_angstrom": [10.5, 10.5, 30.0], "elements": "O O O Si O O Si Si O O O O O O Si O O Si Si O O O Si O O Si Si Si Si O O O Si Si O O O O O O O O O Si O Si O O O O O O Si Si Si O Si O Si O Si O O Si O Si Si O O O O O O O Hf O O O Hf O O O Hf O O O O Hf Hf Hf O Hf Hf Hf O Hf Hf O Hf O Hf Hf O O O Hf Hf O O O O O Hf O O O Hf O O O Hf Hf O Hf O Hf Hf O O O O O O O O O Hf O O O O O O O O O O O In O O In O O U O O O U O O U O In O In U O O O", "tags": "00101011101100111000011000001111010101111000110011001100011111110000110021212221121112122211212111211121221221111212221222212111111222112222121211111111111111111111111111", "positions_angstrom": [[1.993, 1.491, 9.014], [4.124, 2.274, 7.618], [2.449, 9.725, 13.196], [9.264, 4.665, 6.093], [8.556, 8.879, 10.135], [5.684, 2.677, 5.586], [4.886, 10.267, 9.691], [3.866, 4.197, 11.085], [9.146, 0.857, 16.116], [8.797, 4.752, 7.648], [4.815, 0.261, 13.049], [0.928, 5.795, 9.966], [2.145, 7.383, 8.078], [10.11, 0.345, 8.77], [5.818, 5.93, 9.575], [7.943, 4.468, 16.116], [3.707, 3.261, 9.852], [0.971, 0.713, 8.007], [4.201, 2.12, 6.012], [4.209, 0.537, 5.65], [8.827, 8.846, 6.103], [4.658, 3.638, 12.39], [8.71, 10.295, 9.353], [0.707, 1.694, 6.724], [6.186, 9.282, 6.082], [2.077, 8.446, 6.845], [9.853, 7.606, 6.413], [4.667, 9.713, 6.47], [6.828, 7.572, 13.454], [6.95, 6.738, 10.468], [6.598, 4.498, 9.343], [5.31, 6.622, 8.275], [0.854, 7.152, 9.042], [8.794, 2.353, 11.051], [7.365, 2.613, 7.717], [4.54, 5.582, 10.655], [4.688, 10.034, 8.059], [2.633, 1.65, 12.302], [9.79, 3.486, 14.663], [0.821, 8.352, 10.13], [5.484, 6.671, 13.228], [10.065, 7.369, 8.039], [2.804, 2.816, 5.439], [7.881, 3.848, 8.634], [3.544, 10.071, 10.745], [8.559, 10.235, 17.08], [1.689, 9.894, 7.45], [1.978, 3.761, 7.716], [7.718, 2.851, 12.117], [7.108, 8.628, 12.276], [3.549, 8.567, 6.17], [7.71, 10.076, 8.106], [3.373, 0.186, 12.259], [1.306, 5.648, 11.529], [2.926, 2.761, 8.584], [8.186, 3.61, 5.42], [1.425, 3.113, 6.33], [5.859, 9.045, 10.067], [9.516, 4.694, 15.725], [8.968, 8.683, 16.652], [7.133, 8.317, 10.68], [1.288, 5.593, 20.068], [5.491, 1.158, 10.238], [9.672, 6.587, 13.453], [9.304, 6.249, 5.676], [7.235, 2.443, 6.094], [7.643, 9.903, 6.496], [7.726, 0.898, 5.804], [8.932, 3.33, 9.775], [10.463, 5.448, 12.484], [0.268, 4.088, 5.76], [0.856, 7.983, 5.861], [8.35, 4.804, 24.527], [6.386, 6.373, 20.349], [1.806, 3.051, 24.151], [2.258, 3.962, 14.319], [8.348, 1.304, 24.523], [0.334, 10.052, 22.766], [9.721, 8.301, 23.053], [9.438, 2.756, 18.903], [1.888, 1.008, 20.343], [0.332, 3.053, 22.764], [2.027, 10.455, 15.76], [8.057, 6.496, 13.455], [9.344, 4.746, 20.925], [3.057, 10.059, 22.568], [4.29, 4.326, 18.077], [1.807, 10.052, 24.154], [1.807, 6.55, 24.147], [7.057, 6.551, 24.155], [1.463, 3.205, 18.996], [3.309, 10.103, 20.403], [4.473, 8.304, 23.05], [10.429, 4.618, 19.032], [3.101, 8.304, 24.52], [8.543, 9.969, 20.434], [5.847, 1.088, 18.5], [3.891, 1.787, 18.458], [7.054, 3.051, 24.152], [9.354, 10.368, 18.544], [8.052, 2.962, 20.332], [2.563, 6.955, 20.525], [0.658, 1.302, 24.58], [1.156, 1.298, 14.592], [3.101, 4.801, 24.518], [9.72, 1.302, 23.052], [5.74, 10.302, 14.966], [5.91, 8.305, 24.58], [5.583, 3.05, 22.762], [4.346, 8.29, 20.985], [9.584, 1.259, 20.901], [2.243, 4.295, 11.628], [6.414, 4.444, 17.792], [3.059, 6.553, 22.564], [10.43, 4.763, 17.025], [5.585, 6.553, 22.765], [4.468, 1.301, 23.052], [0.66, 4.804, 24.577], [3.944, 4.73, 20.854], [8.308, 10.052, 22.569], [7.056, 10.052, 24.152], [9.719, 4.802, 23.052], [8.351, 8.302, 24.525], [0.499, 1.378, 19.055], [0.66, 8.299, 24.578], [8.299, 6.602, 20.373], [5.556, 7.777, 19.235], [9.965, 6.145, 15.04], [1.413, 0.505, 17.496], [3.69, 7.0, 18.917], [6.487, 2.472, 17.084], [8.307, 6.552, 22.569], [0.335, 6.551, 22.758], [5.909, 4.802, 24.577], [1.84, 8.72, 20.12], [2.299, 6.671, 12.303], [4.472, 4.802, 23.048], [5.907, 1.301, 24.578], [3.054, 3.047, 22.565], [3.1, 1.303, 24.528], [3.321, 6.712, 15.173], [8.305, 3.055, 22.568], [4.829, 9.825, 18.951], [5.587, 10.053, 22.759], [10.203, 8.037, 13.159], [10.262, 2.248, 11.855], [4.42, 1.346, 20.932], [5.868, 6.476, 17.583], [5.969, 1.857, 12.142], [6.683, 1.387, 14.263], [7.43, 8.553, 19.526], [1.324, 8.543, 12.035], [8.357, 0.881, 10.514], [6.895, 10.357, 17.023], [0.093, 7.566, 17.074], [4.992, 4.609, 15.215], [1.677, 6.648, 17.404], [4.001, 10.446, 15.832], [1.097, 2.788, 13.284], [9.66, 6.726, 18.685], [1.122, 8.69, 15.792], [3.639, 3.15, 19.798], [9.478, 8.251, 20.998], [3.776, 6.076, 17.093], [6.076, 3.14, 19.525], [7.941, 2.4, 15.481], [3.987, 5.43, 13.847], [7.983, 4.769, 18.999], [6.527, 8.514, 14.734], [7.202, 0.986, 19.967]]}, "structure_after_r2SCAN": {"cell_angstrom": [10.5, 10.5, 30.0], "elements": "O O O Si O O Si Si O O O O O O Si O O Si Si O O O Si O O Si Si Si Si O O O Si Si O O O O O O O O O Si O Si O O O O O O Si Si Si O Si O Si O Si O O Si O Si Si O O O O O O O Hf O O O Hf O O O Hf O O O O Hf Hf Hf O Hf Hf Hf O Hf Hf O Hf O Hf Hf O O O Hf Hf O O O O O Hf O O O Hf O O O Hf Hf O Hf O Hf Hf O O O O O O O O O Hf O O O O O O O O O O O In O O In O O U O O O U O O U O In O In U O O O", "tags": "00101011101100111000011000001111010101111000110011001100011111110000110021212221121112122211212111211121221221111212221222212111111222112222121211111111111111111111111111", "positions_angstrom": [[1.993, 1.491, 9.014], [4.124, 2.274, 7.618], [2.46, 9.722, 13.176], [9.264, 4.665, 6.093], [8.587, 8.896, 10.138], [5.684, 2.677, 5.586], [4.891, 10.24, 9.677], [3.943, 4.181, 11.023], [9.35, 0.635, 15.857], [8.797, 4.752, 7.648], [4.853, 0.192, 13.009], [0.966, 5.776, 9.924], [2.145, 7.383, 8.078], [10.11, 0.345, 8.77], [5.854, 5.946, 9.541], [8.107, 4.282, 15.973], [3.757, 3.222, 9.829], [0.971, 0.713, 8.007], [4.201, 2.12, 6.012], [4.209, 0.537, 5.65], [8.827, 8.846, 6.103], [4.72, 3.636, 12.346], [8.71, 10.305, 9.344], [0.707, 1.694, 6.724], [6.186, 9.282, 6.082], [2.077, 8.446, 6.845], [9.853, 7.606, 6.413], [4.667, 9.713, 6.47], [6.902, 7.435, 13.394], [6.995, 6.735, 10.432], [6.597, 4.495, 9.337], [5.346, 6.654, 8.256], [0.854, 7.152, 9.042], [8.824, 2.356, 11.04], [7.365, 2.613, 7.717], [4.561, 5.594, 10.613], [4.688, 10.034, 8.059], [2.684, 1.614, 12.229], [9.893, 3.342, 14.447], [0.811, 8.348, 10.124], [5.575, 6.543, 13.084], [10.065, 7.369, 8.039], [2.804, 2.816, 5.439], [7.881, 3.848, 8.634], [3.548, 9.999, 10.721], [8.776, 10.017, 16.84], [1.689, 9.894, 7.45], [1.978, 3.761, 7.716], [7.766, 2.852, 12.126], [7.176, 8.558, 12.277], [3.549, 8.567, 6.17], [7.71, 10.076, 8.106], [3.426, 0.146, 12.216], [1.36, 5.627, 11.471], [2.926, 2.761, 8.584], [8.186, 3.61, 5.42], [1.425, 3.113, 6.33], [5.89, 9.052, 10.096], [9.666, 4.517, 15.566], [9.168, 8.463, 16.41], [7.174, 8.311, 10.666], [1.734, 5.224, 19.726], [5.461, 1.141, 10.238], [9.728, 6.487, 13.379], [9.304, 6.249, 5.676], [7.235, 2.443, 6.094], [7.643, 9.903, 6.496], [7.726, 0.898, 5.804], [8.941, 3.341, 9.773], [10.529, 5.366, 12.411], [0.268, 4.088, 5.76], [0.856, 7.983, 5.861], [8.721, 4.514, 24.252], [6.677, 6.063, 20.006], [2.177, 2.761, 23.876], [2.269, 4.05, 14.228], [8.718, 1.014, 24.248], [0.705, 9.762, 22.491], [10.092, 8.011, 22.777], [9.729, 2.469, 18.68], [2.243, 0.771, 20.093], [0.703, 2.763, 22.489], [2.202, 10.264, 15.513], [8.122, 6.36, 13.387], [9.726, 4.48, 20.666], [3.428, 9.769, 22.293], [4.521, 4.114, 17.959], [2.177, 9.762, 23.878], [2.178, 6.26, 23.872], [7.428, 6.261, 23.88], [1.734, 2.867, 18.683], [3.593, 9.806, 20.156], [4.843, 8.014, 22.774], [10.749, 4.322, 18.773], [3.472, 8.014, 24.244], [8.84, 9.679, 20.189], [6.093, 0.883, 18.41], [4.143, 1.603, 18.225], [7.424, 2.761, 23.877], [9.594, 10.112, 18.286], [8.365, 2.702, 20.11], [2.926, 6.638, 20.258], [1.028, 1.013, 24.304], [1.417, 1.365, 14.596], [3.472, 4.511, 24.242], [10.091, 1.012, 22.777], [5.884, 10.138, 14.891], [6.28, 8.015, 24.304], [5.953, 2.761, 22.486], [4.698, 7.986, 20.702], [9.97, 0.922, 20.634], [2.332, 4.302, 11.591], [6.671, 4.242, 17.694], [3.43, 6.263, 22.288], [10.669, 4.448, 16.785], [5.956, 6.264, 22.49], [4.839, 1.011, 22.777], [1.03, 4.515, 24.302], [4.301, 4.49, 20.621], [8.679, 9.762, 22.293], [7.426, 9.762, 23.876], [10.089, 4.512, 22.777], [8.722, 8.012, 24.25], [0.772, 1.075, 18.848], [1.03, 8.009, 24.303], [8.598, 6.323, 20.115], [5.854, 7.532, 18.949], [10.075, 6.001, 14.939], [1.608, 0.067, 17.314], [3.954, 6.832, 18.586], [6.695, 2.28, 16.944], [8.678, 6.262, 22.294], [0.706, 6.261, 22.482], [6.279, 4.512, 24.301], [2.148, 8.401, 19.949], [2.321, 6.678, 12.253], [4.842, 4.512, 22.772], [6.277, 1.011, 24.303], [3.424, 2.758, 22.289], [3.47, 1.014, 24.252], [3.552, 6.781, 14.976], [8.675, 2.766, 22.292], [5.11, 9.582, 18.711], [5.958, 9.763, 22.484], [10.216, 7.955, 13.103], [10.318, 2.219, 11.788], [4.797, 1.059, 20.609], [6.135, 6.223, 17.315], [6.052, 1.779, 12.111], [6.832, 1.195, 14.12], [7.728, 8.273, 19.278], [1.32, 8.539, 12.01], [8.34, 0.894, 10.507], [7.117, 10.177, 16.849], [0.346, 7.415, 16.871], [4.897, 4.558, 15.121], [1.886, 6.397, 17.076], [4.142, 10.262, 15.718], [1.186, 2.758, 13.208], [10.005, 6.476, 18.444], [1.292, 8.465, 15.507], [3.847, 2.906, 19.6], [9.801, 7.974, 20.717], [4.046, 5.814, 16.821], [6.383, 2.923, 19.372], [8.106, 2.196, 15.328], [3.987, 5.428, 13.674], [8.338, 4.515, 18.784], [6.574, 8.313, 14.705], [7.532, 0.746, 19.791]]}, "run_times": ["melt and quench of 2 cells with the learned potential PET-MAD, 64 runs (170 atoms): 2,720 to 5,560 s each on 4 vCPUs (AMD EPYC, Intel Xeon).", "r²SCAN relaxation, 128 runs (170 atoms): 458 to 3,159 s each on 16 vCPUs (AMD EPYC, Intel Xeon).", "HSE06 single point, 4 runs (170 atoms): 828 to 1,350 s each on 16 vCPUs (AMD EPYC, Intel Xeon)."]}